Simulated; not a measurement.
{"formula": "Ba2Au3Ga4Si", "space_group": "P-4m2", "property": "Mössbauer parameters", "of": {"nucleus": "197Au"}, "method": {"name": "r²SCAN", "program": "dft", "known_error": "Those of linear gold(I) were 11 to 38% too small, and those of square-planar gold(III) up to 1.9 mm/s off, most of all where the measured one is near zero."}, "notes": ["Spin–orbit coupling is left out, which can move the gradients at and beside Au. In our tests it moved some heavy elements' by next to nothing, and Bi's in Bi₂Se₃ by over half.", "The line was fitted to shifts from −1.47 to +2.45 mm/s, so one outside that range may be further off."], "caution": "Some of these results are doubtful; see the notes after them.", "structure": {"cell": {"a": 4.583, "c": 10.701}, "sites": [["Ba", "2g", 0, 0.5, 0.2482], ["Au", "1a", 0, 0, 0], ["Au", "2g", 0, 0.5, 0.6252], ["Ga", "1c", 0.5, 0.5, 0.5], ["Ga", "1d", 0, 0, 0.5], ["Ga", "2g", 0, 0.5, 0.8734], ["Si", "1b", 0.5, 0.5, 0]], "relaxed_in": "r²SCAN", "starting_structure": "a calculated one from the Alexandria database"}, "values": {"sites": {"Au1": {"isomer_shift_mm_per_s": null, "quadrupole_splitting_mm_per_s": -0.26, "Vzz_1e21_V_per_m2": -2.43, "asymmetry": 0, "Vzz_axis": "along c"}, "Au2": {"isomer_shift_mm_per_s": null, "quadrupole_splitting_mm_per_s": -0.43, "Vzz_1e21_V_per_m2": -3.99, "asymmetry": 0.18, "Vzz_axis": "along c (towards a neighbouring Ga)"}}}, "ground_state": {"method": "r²SCAN", "program": "dft", "energy_above_hull_meV_per_atom": 38, "magnetic_order": "none"}, "notes_on_the_results": {"notes": ["The parameters are for atoms at rest. Velocities are for the γ ray of 77.3 keV. The splitting has the sign of eQVzz, for the ground level's tabulated quadrupole moment Q of +547 mb (Stone, IAEA, INDC(NDS)-0833, 2021). A site's number counts its element's sites in the structure's order.", "At Au1 the isomer shift comes out as +4.09 mm/s.", "At Au1, a coarser mesh of k-points changes the quadrupole splitting by 0.04 mm/s.", "At Au2 the isomer shift comes out as +4.57 mm/s.", "By Löwdin's projections in the DFT code, Au1's d orbitals hold 9.60 electrons, and dxy + dx²−y² − (dxz + dyz)/2 − dz² is −0.01, with z along the axis of Vzz; Au2's d orbitals hold 9.56 electrons, and dxy + dx²−y² − (dxz + dyz)/2 − dz² is −0.02, with z along the axis of Vzz. These counts move charge from anions to cations, so they compare only between sites with like neighbours, and to about 0.03 electron. A positive imbalance makes Vzz more positive, but uneven p orbitals, which aren't counted, often outweigh it.", "The isomer shift is against a source in Pt, from the density at the nucleus by a straight line that is fitted to the measured shifts of 12 sites. It misses those by nearly a fifth of their range, so the shift isn't given as a value."]}, "run_times": {"this_property": ["r²SCAN single point with electric field gradients (10 atoms, 1,690 k-points): 77 s on 4 vCPUs (Intel Xeon).", "r²SCAN single point with electric field gradients on a coarser k-mesh as a check (10 atoms, 784 k-points): 2.0 min on 4 vCPUs (Intel Xeon).", "r²SCAN single point (10 atoms, 384 k-points): 51 s on 4 vCPUs (Intel Xeon).", "Together these used 16 vCPU-minutes."]}}